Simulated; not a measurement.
{"formula": "PaHCl6", "space_group": "P-1", "property": "effective masses", "method": {"name": "r²SCAN+rVV10 without spin–orbit coupling or phonons, as the bare bands' conductivity masses, averaged over each edge's carriers at 300 K", "program": "The DFT code and BoltzTraP2 26.3.1"}, "notes": ["A carrier's mass is the harmonic mean over directions.", "The distance to the next band is the least at one k-point, among the states within 0.1 eV of the edge.", "A density-of-states mass gives the effective density of states at 300 K, and can lie under the conductivity mass where a band isn't parabolic.", "Values are capped at 50 mₑ. A heavier mass is only rough, and the interpolation's noise can make it far too light.", "In reality an actinide's 5f bands are much changed by spin–orbit coupling and by correlation, which are left out, so the figures for any edge that is made of them are only a rough guide.", "Coordinates of k are in the reciprocal axes of the conventional cell.", "The remaining notes are on the crystal's structure and ground state.", "Few compounds of Pa have been made, so a missing competing phase is likelier than usual.", "Where empty 5f levels set the gap, that in r²SCAN+rVV10 can be far narrower than a hybrid functional's, and we haven't tested it against measurement.", "With spin–orbit coupling a gap in r²SCAN+rVV10 is usually too narrow, so it needn't be nearer the real one than the gap without."], "caution": "Some of these results are doubtful; see the notes after them.", "structure": {"cell": {"a": 6.501, "b": 6.933, "c": 6.396, "alpha": 63.89, "beta": 59.55, "gamma": 61.17}, "sites": [["Pa", "1a", 0, 0, 0], ["H", "1c", 0, 0.5, 0], ["Cl", "2i", 0.0933, 0.7564, 0.389], ["Cl", "2i", 0.2217, 0.2822, 0.9241], ["Cl", "2i", 0.4129, 0.7584, 0.7505]], "relaxed_in": "r²SCAN+rVV10", "starting_structure": "a calculated one from the Alexandria database"}, "values": {"electron_mass_mₑ": "over 50", "electron_masses_by_direction_mₑ": {"at 17° from the normal to the ab plane": "over 50", "at 7° from a": "over 50", "at 6° from the normal to the ac plane": "over 50"}, "electron_density_of_states_mass_mₑ": 42, "effective_density_of_conduction_states_at_300_K_per_cm3": 6.9e+21, "conduction_bottom_at": "zone-boundary point k = (0, 0, 0.5)", "distance_to_the_next_conduction_band_eV": 0.11, "hole_mass_mₑ": 3.9, "hole_masses_by_direction_mₑ": {"at 27° from [1−1−1]": 2.1, "at 18° from [1−11]": 4.5, "at 10° from [110]": 20}, "hole_density_of_states_mass_mₑ": 7.2, "effective_density_of_valence_states_at_300_K_per_cm3": 4.8e+20, "valence_top_at": "near k = (−0.22, 0.09, 0.35)", "distance_to_the_next_valence_band_eV": 0.18}, "ground_state": {"method": "r²SCAN+rVV10", "program": "dft", "energy_above_hull_meV_per_atom": 29, "magnetic_order": "none"}, "notes_on_the_results": {"notes": ["The conduction band comes within 0.02 eV of its bottom at a point near k = (−0.22, 0.09, 0.35) too.", "Electrons, whose edge lies at the zone-boundary point k = (0, 0, 0.5): 300 mₑ at 17° from the normal to the ab plane, 400 at 7° from a and 2400 at 6° from the normal to the ac plane, with a harmonic mean of 480. Their band comes within 0.02 eV of that edge at a point near k = (−0.22, 0.09, 0.35), where the gap counts as direct. Their density-of-states mass, with all bands and valleys, is 42.4 mₑ. At the edge's own wavevector, the next band lies 0.22 eV higher. Among the states within 0.1 eV of the edge, that vertical distance falls to about 0.11 eV.", "HSE06 puts the conduction bottom at zone-boundary point k = (0, 0.5, 0.5), so the electrons' masses may differ from these."], "on_the_method": {"known_error": "We have no test on bands as narrow as its electrons' and holes', whose masses depend strongly on the functional, and whose real carriers often hop as small polarons."}}, "run_times": {"this_property": ["r²SCAN+rVV10 single point with band energies, 5 runs (8 atoms, 48 k-points): from 5 s (bands at 148 k-points) to 19 s (bands at 306 k-points) on 16 vCPUs, summing to 41 s.", "r²SCAN+rVV10 single point with band energies (8 atoms, 48 k-points, bands at 1 k-point): 4 s on 4 vCPUs (AMD EPYC).", "BoltzTraP2, band interpolation and Boltzmann transport (8 atoms, 7 bands, 611 irreducible k-points): 13 s on 4 vCPUs (AMD EPYC).", "Together these used 12 vCPU-minutes."]}}